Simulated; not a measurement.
{"material": "amorphous Nb₇₃Bi₂₇ oxide", "nominal_atomic_percent": {"Bi": 8.36, "Nb": 22.6, "O": 69.04}, "how_its_cells_were_made": "The learned potential PET-MAD-S 1.6 cooled 6 melts of about 98 atoms (starting temperature 3400 to 4100 K) at 75 to 90 K/ps, with its pressure corrected to DFT's, to 45% of their starting temperature, and then to 300 K in a few ps. VASP, in r²SCAN+rVV10 without spin, then relaxed each glass's atoms and volume at 0 K. Springs kept the hot anions from pairing. So fast a quench leaves more disorder than a real glass has, and the composition may really crystallise or unmix.", "cell": "Number 5 of 6. One cell's values scatter about the glass's.", "atoms_in_the_cell": {"Bi": 8, "Nb": 22, "O": 67}, "structure": {"method": "A learned potential's quench, last relaxed in r²SCAN+rVV10 by our DFT code.", "cubic_cell_side_angstrom": 11.496, "positions_angstrom": {"Bi": [[4.51, 4.11, 6.03], [6.72, 5.5, 9.39], [4.34, 9.69, 2.65], [10.23, 3.65, 3.07], [10.01, 5.56, 6.05], [7.22, 10.36, 11.09], [4.45, 2.53, 11.17], [0.51, 9.99, 5.68]], "Nb": [[2.13, 2.75, 8.18], [1.62, 10.8, 9.3], [7.07, 7.91, 1.8], [6.95, 5.26, 3.75], [6.99, 0.96, 5.8], [4.11, 8.75, 9.18], [2.07, 6.71, 6.66], [10.53, 1.88, 6.28], [8.7, 0.06, 3.11], [1.04, 6.24, 3.24], [5.73, 7.37, 6.0], [3.9, 5.81, 0.91], [3.52, 5.48, 9.26], [10.01, 10.66, 8.7], [1.29, 0.01, 1.24], [8.23, 8.96, 4.57], [3.93, 10.11, 6.18], [8.53, 8.14, 7.61], [10.78, 8.56, 2.43], [5.39, 1.95, 3.19], [7.89, 1.62, 9.21], [2.25, 2.78, 2.38]], "O": [[5.37, 9.79, 9.88], [6.85, 7.0, 7.67], [3.47, 2.58, 3.73], [0.38, 2.72, 7.49], [2.19, 8.5, 6.31], [4.69, 8.79, 4.96], [2.67, 10.37, 1.46], [0.93, 0.21, 10.98], [2.81, 6.2, 10.96], [11.3, 9.92, 9.76], [2.69, 7.1, 8.52], [4.93, 7.0, 9.61], [3.4, 2.35, 6.98], [1.98, 5.95, 4.81], [7.12, 9.52, 3.16], [8.47, 9.38, 9.1], [8.98, 7.93, 2.8], [6.99, 0.95, 7.69], [4.09, 6.46, 6.18], [8.64, 1.99, 5.88], [9.79, 1.0, 7.95], [9.85, 9.97, 3.85], [5.79, 9.45, 1.12], [5.27, 6.99, 1.38], [3.18, 10.34, 8.02], [5.01, 4.75, 10.86], [1.08, 4.29, 2.6], [11.46, 7.06, 1.63], [5.1, 4.66, 8.23], [0.56, 8.19, 3.78], [2.52, 10.8, 5.18], [10.89, 3.32, 5.04], [5.55, 4.16, 3.34], [6.53, 1.28, 10.4], [8.03, 10.96, 5.07], [4.67, 0.26, 3.03], [9.21, 7.53, 5.62], [5.81, 2.37, 5.28], [0.54, 10.94, 7.7], [0.25, 6.49, 6.76], [7.96, 3.45, 9.17], [8.99, 0.23, 10.09], [7.17, 8.91, 6.19], [2.75, 1.58, 0.94], [8.43, 4.24, 4.11], [5.68, 2.32, 1.44], [8.43, 11.11, 1.4], [9.38, 6.7, 8.21], [7.14, 1.2, 3.57], [2.76, 3.72, 9.8], [7.94, 8.23, 0.27], [2.55, 9.41, 10.18], [2.52, 4.8, 7.6], [7.43, 5.98, 2.06], [3.45, 3.95, 1.26], [9.83, 9.62, 7.06], [9.8, 1.47, 3.04], [2.7, 6.45, 2.21], [5.35, 11.29, 5.97], [6.36, 5.43, 5.67], [11.38, 10.16, 1.62], [10.82, 5.72, 3.99], [6.76, 7.3, 4.19], [0.89, 1.42, 2.55], [11.21, 0.54, 5.34], [2.29, 1.12, 9.14], [4.83, 8.65, 7.37]]}}, "density": {"method": "The volume that VASP's r²SCAN+rVV10 gave after the learned potential's quench.", "known_error": "It was 4% from the measured density (root mean square) in 45 oxide glasses and dense films.", "g_per_cm3": 5.23}, "thermal_conductivity": {"method": "Calculated by the harmonic theory of Allen and Feldman, in r²SCAN+rVV10 without spin, by our plane-wave PAW DFT code. That relaxed the cell's atoms again at its volume, to 0.003 eV/Å, and found its force constants by perturbation theory, at 500 eV and Γ. They were interpolated to 4×4×4 wavevectors, with the long-ranged forces of the Born charges. A mode's diffusivity sums its couplings to the others by the heat flux, and we gave that sum's delta function a Gaussian's standard deviation of 1.1 meV, which is four spacings of the lower half of the modes. The modes have Bose–Einstein statistics, and the structure is frozen at every temperature. Anharmonicity, the long free paths of sound waves, any electrons' heat and a film's interfaces are left out.", "known_error": "It usually reads low, and it failed its check on films. For about 55 bulk oxide glasses at room temperature, it gave a median 0.8 of the measured value, and 0.65 to 1.1 for eight in ten. About a quarter of those were measured as diffusivities, which we multiplied by our own heat capacities. For 19 oxide and nitride films the median was 0.8 too, but that range was 0.5 to 1.6, and it predicted the changes between one laboratory's films no better than assuming none. In–Zn and In–Ga–Zn oxides read 0.45 to 0.75, and no oxide of Hf or Zr could be checked. Other temperatures are nearly unchecked, and the cold values can be much lower still, as Si₃N₄'s was at 100 K.", "at_300_k_w_per_m_k": 0.649, "along_x_y_and_z_at_300_k_w_per_m_k": [0.68, 0.705, 0.563], "by_temperature_w_per_m_k": {"100 K": 0.327, "150 K": 0.448, "200 K": 0.536, "250 K": 0.601, "300 K": 0.649, "400 K": 0.711, "500 K": 0.747, "600 K": 0.77}}, "dielectric_response": {"method": "Perturbation theory in r²SCAN+rVV10 by our DFT code, on a shifted 2×2×2 mesh, with the ions' part from the harmonic modes at Γ. One soft mode can dominate that part in a cell.", "known_error": "These weren't themselves checked against measurements. In 356 oxide cells both constants were a median 2% above those of a method in VASP, whose static constant erred by about 25% against measured oxides. That one was 1.6 to 1.8 times too high for five of nine films with much La or Zr, and only 0.4 to 0.6 of the four highest measured constants, those of Nb₂O₅, SrTa₂O₆, LaLuO₃ and a bismuth borate.", "electronic_dielectric_constant": 4.53, "static_dielectric_constant": 26.6, "mean_born_charges_e": {"Bi": 4.68, "Nb": 5.88, "O": -2.49}}, "run_times": ["r²SCAN+rVV10 relaxation, perturbation theory with a field and Allen–Feldman sums in our DFT code (97 atoms): 655 s on 16 vCPUs (AMD EPYC)."]}